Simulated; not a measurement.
{"formula": "YSbF8", "space_group": "P2_1/m", "property": "surface energy and band edges", "of": {"face": "(1 0 0)", "termination": "F, with half a plane of F at 0.23 Å and Sb at 1.44 Å beneath it as cut"}, "method": {"name": "r²SCAN on a slab, with HSE06 for the band edges that are marked so", "program": "dft", "known_error": "In our tests on ten faces, ionisation energies were on average 0.4 eV off in HSE06 and 0.8 in r²SCAN, and up to 1.1 and 1.7 too low (MgO), and seven faces' affinities 0.3 and 0.4 eV off on average, and up to 0.9 and 1.2; the surface energy is untested."}, "notes": ["The cut isn't flat, but goes round some atoms.", "The cut breaks 4.4 Y–F (2.50 Å) bonds per nm², for the two new faces together.", "The slab is bare and stoichiometric. A learned potential (PET-OMat) chose its cut and starting positions, from which r²SCAN relaxed it, with its middle held. A reconstruction may have been missed.", "The values leave out spin–orbit coupling.", "The remaining notes are on the crystal's structure and ground state.", "The gap of a halide in r²SCAN is typically 25 to 35% too narrow, by our tests."], "values": {"surface_energy_J_per_m2": 0.15, "ionisation_energy_eV": 10.12, "electron_affinity_eV": 5.34, "ionisation_energy_hse06_eV": 11.23, "electron_affinity_hse06_eV": 5.06, "gap_at_face_eV": 4.77, "tensile_surface_stress_averaged_over_directions_N_per_m": 0.4, "outer_atoms_move_out_from_slab_middle_A": {"F": 0.03}}, "structure": {"cell": {"a": 6.247, "b": 6.484, "c": 6.937, "beta": 105.78}, "sites": [["Y", "2e", 0.0824, 0.25, 0.4239], ["Sb", "2e", 0.698, 0.25, 0.8095], ["F", "2e", 0.459, 0.25, 0.9197], ["F", "2e", 0.4968, 0.25, 0.5494], ["F", "2e", 0.887, 0.25, 0.0783], ["F", "2e", 0.9689, 0.25, 0.733], ["F", "4f", 0.1949, 0.5294, 0.5999], ["F", "4f", 0.2749, 0.0414, 0.2087]], "relaxed_in": "r²SCAN", "starting_structure": "a guess, made by putting other elements into another crystal's structure, and relaxing or resizing it with learned potentials", "slab": {"atoms": 60, "thickness_A": 18.0, "surface_cell": {"a": 6.48, "b": 6.94, "gamma": 90.0}}}, "ground_state": {"method": "r²SCAN", "program": "dft", "energy_above_hull_meV_per_atom": 0, "magnetic_order": "none"}, "run_times": {"this_property": ["The learned potential PET-OMat, first guess at the structure, which DFT may not use (20 atoms): 13 s on 4 vCPUs (Intel Xeon).", "The learned potential PET-OMat, screening and relaxations of candidate slabs, 3 runs (at most 128 atoms): from 3.2 min (1 face) to 13 min (13 faces) on 16 vCPUs (AMD EPYC), summing to 21 min.", "r²SCAN relaxation in a fixed cell, 6 runs (cell with vacuum): from 22 s (40 atoms, 9 k-points, 6 steps) to 39 s (100 atoms, 6 k-points, 6 steps) on 16 vCPUs (Intel Xeon), summing to 3.2 min.", "r²SCAN single point, 7 runs (cell with vacuum): from 19 s (40 atoms, 12 k-points) to 39 s (60 atoms, 16 k-points) on 16 vCPUs (Intel Xeon), summing to 3.1 min.", "r²SCAN single point, 5 runs: from 21 s (20 atoms, 56 k-points) to 42 s (40 atoms, 4 k-points, cell with vacuum) on 4 vCPUs (Intel Xeon), summing to 2.8 min.", "r²SCAN single point with band energies, 3 runs (cell with vacuum): from 45 s (60 atoms, 12 k-points, bands at 16 k-points) to 2.7 min (100 atoms, 8 k-points, bands at 14 k-points) on 16 vCPUs (Intel Xeon), summing to 4.3 min.", "r²SCAN single point with band energies, 2 runs (20 atoms, bands at 1 k-point): 13 s (3×3×3 k-mesh) and 15 s (24 k-points) on 4 vCPUs (Intel Xeon).", "HSE06 single point with band energies (20 atoms, 3×3×3 k-mesh, bands at 1 k-point): 23 s on 16 vCPUs (Intel Xeon).", "HSE06 single point, 3 runs (4 k-points, cell with vacuum): from 41 s (40 atoms) to 2.2 min (60 atoms) on 16 vCPUs (Intel Xeon), summing to 3.8 min.", "Together these used 9.6 vCPU-hours.", "These runs were for 3 cuts of its faces together."]}}